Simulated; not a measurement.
{"formula": "PtSi", "space_group": "P4/nmm", "property": "optical response and colour of a metal", "method": {"name": "r²SCAN", "program": "dft", "known_error": "In our tests on 21 metals, its reflectance near 633 nm missed the measured one by 4 percentage points in the median, but by 19 to 28 in copper, TiN and AuAl₂, and in an earlier test by 38 in VN."}, "notes": ["The spectrum is that of independent particles, without local fields or spin–orbit coupling. The free electrons' damping isn't calculated, but taken as 0.1 eV. The transitions between bands are smeared by 0.1 eV, and their lifetimes, which would smooth peaks and dips, are left out.", "A reflectance is a flat surface's at normal incidence, and the colour is that of its mirror reflection in daylight. They and ε are means over polarisations. The film is free-standing and has that mean ε, and the sunlight is AM1.5G. The sphere is far smaller than the wavelength, and a value for a range is a mean over photon energy. The dip is the lowest clear local minimum from 390 to 750 nm, and its place is only rough.", "The lowest plasmon is taken as the first energy at which ε₁ rises through zero with an ε₂ under 2, or under 5 if that zero is sharp. The strongest peak of energy loss can lie far higher. Over 8 eV ε₁ often grazes zero, so the plasmon can be many eV wide, and another zero could have counted. Its energy hasn't been tested against measurement."], "values": {"unscreened_plasma_energy_of_free_electrons_eV": 4.6, "polarisation_of_plasmon_and_onset": "none, as they are those of the mean ε", "lowest_plasmon_eV": 21.27, "interband_onset_eV": null, "reflectance_percent": {"450 nm": 43, "550 nm": 46, "633 nm": 47, "650 nm": 47}, "permittivity_at_633_nm": {"ε1": 8.9, "ε2": 18}, "dip_in_reflectance": {"wavelength_nm": 450, "reflectance_percent": 43}, "interband_ε2": {"0.5 eV": 19, "0.75 eV": 20, "1 eV": 21, "1.25 eV": 19, "1.5 eV": 17, "2 eV": 17, "3 eV": 16, "5 eV": 11}, "colour_CIELAB": {"L*": 73, "a*": 1, "b*": 3, "C*": 3}, "sunlight_absorbed_by_an_opaque_piece_percent": 50, "daylight_through_a_10_nm_film_percent": 26, "width_of_hyperbolic_range_eV": 0.0, "absorption_of_a_small_sphere_in_water_um2_per_um3": {"400 to 700 nm": 10, "700 to 1350 nm": 5.8}, "mean_interband_ε2_from_800_to_2500_nm": 19}, "measured": ["Measured on PtSi (Pnma): plasma energy 3.69 eV (film, IR ellipsometry)."], "structure": {"origin_choice": 2, "cell": {"a": 3.43, "c": 4.937}, "sites": [["Pt", "2c", 0.25, 0.25, 0.1783], ["Si", "2c", 0.25, 0.25, 0.6674]], "relaxed_in": "r²SCAN", "starting_structure": "a calculated one from the Alexandria database"}, "ground_state": {"method": "r²SCAN", "program": "dft", "energy_above_hull_meV_per_atom": 71, "magnetic_order": "none"}, "notes_on_the_results": {"notes": ["The free electrons' plasma energy is 4.60 eV (4.6 across c and 4.7 along c). The mean ε₁ first rises through zero at 0.95 eV, but with an ε₂ of 24 that is too damped to count as a plasmon. The lowest zero that is sharp, or has little loss, is the plasmon at 21.27 eV.", "Up to 8 eV, the mean ε₂ of the transitions between bands has local peaks of 22 at 0.9 eV and 23 at 3.4 eV. It is already over 1 at 0.3 eV, the lowest energy that is looked at, so no onset is given. A clear window, in which it stays under 1 just above the plasmon, is looked for only where the plasmon lies under 5 eV.", "The absorption of a small sphere of it in water has no strong, clear peak between 0.5 and 5 eV, but rises to 45 μm² per μm³ by 5 eV. The sphere's plasmon needs ε₁ near −3.5 and a small ε₂.", "From 3.92 eV to 5.95 eV, ε₁ is negative for one polarisation and positive for another, and that is the widest of several such stretches. But to count as hyperbolic it has to be larger in size than ε₂ in both, and no such range is 0.05 eV wide. Within that stretch it comes nearest at 5.24 eV, where ε is −1.8 + 9.8i across c and 2.6 + 11i along c.", "The remaining notes are on the crystal's structure and ground state.", "The crystal lies 71 meV per atom above another structure of this formula, a measured one (COD 2106969) in space group Pnma."]}, "run_times": {"this_property": ["r²SCAN single point with independent-particle optics (4 atoms, 972 k-points, 29 empty bands): 5.5 min on 4 vCPUs (Intel Xeon)."]}}